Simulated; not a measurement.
{"material": "amorphous MgO on InP", "family": "amorphous insulators on silicon, germanium and other cubic channels", "design": {"channel": "InP", "host": "Mg", "guest": null, "share": 0.4, "nitrogen": 0}, "what": "one periodic stack of amorphous MgO and InP(001), with two interfaces", "formula": "In48Mg91O103P40", "method": "A stack is periodic, with two abrupt interfaces on InP(001), and has no native oxide, interlayer, hydrogen or fixed charge. Both of the channel's faces end in In. The insulator has just enough extra anions to take the electrons of the faces' cut bonds. The insulator was melted and quenched between the faces by the learned potential PET-MAD, with every mass set to 25 u, under restraints that keep the channel whole, its back bonds free of anions, the anions apart and the film unpolarised. Then r²SCAN relaxed it for up to about eight steps at one k-point, with the channel's inner planes held, and lined up the two sides by the potentials at their atoms. The insulator's edges are medians over 6 cells of the glass alone, which PET-MAD quenched and r²SCAN relaxed. They are from PBE0 with 1/ε∞ of exact exchange, in one snapshot of PET-MAD's zero-point and 300 K vibrations. The channel's edges are HSE06's at r²SCAN's lattice, with the valence edge raised as spin–orbit coupling raises r²SCAN's. The code is our DFT code, but for the channel's lattice and spin–orbit shift and the glass's ε∞, which are VASP's.", "check_against_measurements": {"summary": "This method failed its check, against internal photoemission from one group on 12 channels and photoemission from seven groups on silicon. Between channels, a change in the insulator's conduction edge over the channel's valence edge was 0.68 eV off (root mean square), where 0.5 was allowed and predicting no change gives 0.70. A change of insulator was 0.69 eV off for electrons, against 0.64, and 0.87 for holes, against 0.92. Without silica, both were about twice as far off as predicting no change. Against internal photoemission, the conduction edges of insulators other than silica lay 0.5 eV too low on silicon, on average, and 0.5 eV too high on germanium. Barriers for holes were 0.7 eV too high on average, and Al₂O₃'s and HfO₂'s on silicon 0.9 to 2.3 eV too high. Nine of the alloy channels weren't compared, SiGe among them. The channel's gap, which the barrier for electrons subtracts, is unchecked, as are the density, the permittivity and the bonds.", "properties": {}}, "caveats": ["The potential feels no long-range field, and it sets where the ions near the interface end up, and so the interface's dipole. Melting eight pairs again in r²SCAN moved their mean barriers by up to 0.7 eV, and the standard errors leave that out.", "A stack has a gap if r²SCAN gives it over 0.3 eV at its one k-point. The others are averaged in, and the mean is unsound if they are the majority.", "By our own rule, a cell is partly crystallised if its cations' strongest Bragg peak is over half a perfect crystal's. Glassy ones have 0.15 to 0.4 of it, and some lie between.", "The hybrid's gaps of these glasses can miss those of real films by about 2 eV either way. Silica's is 9.9 eV against a measured 8.9 (Afanas'ev and Stesmans, 2000)."], "this_stack": {"electron_barrier_ev": 2.094, "hole_barrier_ev": 2.237, "r2scan_gap_at_one_k_point_ev": 1.682}, "mean_of_all_stacks": {"electron_barrier_ev": 2.18, "hole_barrier_ev": 2.151, "percent_with_a_gap": 100.0}, "partly_crystallised": false, "strongest_bragg_peak_of_the_cations": 0.207, "mean_atom_of_the_channel_faces": {"bonds_to_insulator_anions": 2.25, "bonds_to_insulator_cations": 0.812, "bonds_along_the_face": 0.0, "share_with_under_four_bonds": 0.0}, "largest_force_left_ev_angstrom": 0.038, "quench_ps": 14.7, "structure_from_learned_potential": {"lattice_angstrom": [[11.81, 0.0, 0.0], [0.0, 11.81, 0.0], [0.0, 0.0, 33.15]], "sites_fractional": [["In", 0.9746, 0.99, 0.449], ["In", 0.2699, 0.2709, 0.4448], ["In", 0.9774, 0.5033, 0.4471], ["In", 0.2762, 0.7799, 0.446], ["In", 0.493, 0.9951, 0.4372], ["In", 0.7819, 0.2734, 0.4466], ["In", 0.4844, 0.4988, 0.4463], ["In", 0.7734, 0.7526, 0.4474], ["P", 0.1189, 0.3746, 0.4023], ["P", 0.3725, 0.1294, 0.3981], ["P", 0.1212, 0.8807, 0.4057], ["P", 0.376, 0.6355, 0.4], ["P", 0.6275, 0.3785, 0.4069], ["P", 0.8762, 0.1278, 0.4005], ["P", 0.6338, 0.8709, 0.4005], ["P", 0.8745, 0.6263, 0.3962], ["In", 0.0047, 0.2524, 0.356], ["In", 0.2465, 0.001, 0.3559], ["In", 0.005, 0.7528, 0.3556], ["In", 0.2468, 0.4992, 0.3582], ["In", 0.5037, 0.2524, 0.356], ["In", 0.7501, 0.001, 0.356], ["In", 0.5043, 0.7537, 0.3555], ["In", 0.7471, 0.4993, 0.3554], ["P", 0.125, 0.125, 0.3117], ["P", 0.375, 0.375, 0.3117], ["P", 0.125, 0.625, 0.3117], ["P", 0.375, 0.875, 0.3117], ["P", 0.625, 0.125, 0.3117], ["P", 0.875, 0.375, 0.3117], ["P", 0.625, 0.625, 0.3117], ["P", 0.875, 0.875, 0.3117], ["In", 0.0, 0.0, 0.2672], ["In", 0.25, 0.25, 0.2672], ["In", 0.0, 0.5, 0.2672], ["In", 0.25, 0.75, 0.2672], ["In", 0.5, 0.0, 0.2672], ["In", 0.75, 0.25, 0.2672], ["In", 0.5, 0.5, 0.2672], ["In", 0.75, 0.75, 0.2672], ["P", 0.125, 0.375, 0.2227], ["P", 0.375, 0.125, 0.2227], ["P", 0.125, 0.875, 0.2227], ["P", 0.375, 0.625, 0.2227], ["P", 0.625, 0.375, 0.2227], ["P", 0.875, 0.125, 0.2227], ["P", 0.625, 0.875, 0.2227], ["P", 0.875, 0.625, 0.2227], ["In", 0.0, 0.25, 0.1781], ["In", 0.25, 0.0, 0.1781], ["In", 0.0, 0.75, 0.1781], ["In", 0.25, 0.5, 0.1781], ["In", 0.5, 0.25, 0.1781], ["In", 0.75, 0.0, 0.1781], ["In", 0.5, 0.75, 0.1781], ["In", 0.75, 0.5, 0.1781], ["P", 0.125, 0.125, 0.1336], ["P", 0.375, 0.375, 0.1336], ["P", 0.125, 0.625, 0.1336], ["P", 0.375, 0.875, 0.1336], ["P", 0.625, 0.125, 0.1336], ["P", 0.875, 0.375, 0.1336], ["P", 0.625, 0.625, 0.1336], ["P", 0.875, 0.875, 0.1336], ["In", 0.9935, 0.0079, 0.0886], ["In", 0.2441, 0.2577, 0.0885], ["In", 0.0036, 0.4982, 0.0879], ["In", 0.258, 0.7447, 0.0902], ["In", 0.499, 0.0025, 0.0888], ["In", 0.7509, 0.248, 0.0883], ["In", 0.5064, 0.4946, 0.0866], ["In", 0.7495, 0.7516, 0.0913], ["P", 0.1238, 0.379, 0.0376], ["P", 0.3829, 0.1402, 0.0453], ["P", 0.1462, 0.8916, 0.0502], ["P", 0.3766, 0.6232, 0.0414], ["P", 0.6424, 0.3766, 0.0403], ["P", 0.8711, 0.1298, 0.0407], ["P", 0.6295, 0.8755, 0.0444], ["P", 0.8827, 0.6386, 0.0471], ["In", 0.9763, 0.2778, 0.9886], ["In", 0.2288, 0.0458, 0.0055], ["In", 0.0239, 0.7671, 0.0111], ["In", 0.2818, 0.4773, 0.9946], ["In", 0.5102, 0.25, 0.9965], ["In", 0.772, 0.9695, 0.9971], ["In", 0.5229, 0.735, 0.0016], ["In", 0.769, 0.5222, 0.9979], ["O", 0.2392, 0.0467, 0.7805], ["Mg", 0.1698, 0.5803, 0.5933], ["Mg", 0.0508, 0.5251, 0.9319], ["Mg", 0.6261, 0.6881, 0.9211], ["Mg", 0.4735, 0.9811, 0.6566], ["O", 0.9028, 0.1333, 0.7158], ["O", 0.8819, 0.3236, 0.5897], ["O", 0.0334, 0.6878, 0.9568], ["Mg", 0.755, 0.3156, 0.5454], ["O", 0.0882, 0.2692, 0.5437], ["Mg", 0.3074, 0.8234, 0.8487], ["O", 0.1999, 0.4862, 0.7142], ["O", 0.5702, 0.1571, 0.945], ["Mg", 0.5866, 0.939, 0.7442], ["Mg", 0.4609, 0.1449, 0.7185], ["Mg", 0.7, 0.6112, 0.618], ["Mg", 0.961, 0.2303, 0.8839], ["Mg", 0.013, 0.4495, 0.8467], ["O", 0.2951, 0.0231, 0.9491], ["O", 0.4725, 0.0779, 0.5691], ["O", 0.2233, 0.7173, 0.5011], ["Mg", 0.1153, 0.674, 0.8244], ["Mg", 0.8433, 0.9795, 0.7337], ["Mg", 0.6074, 0.3625, 0.6915], ["Mg", 0.2266, 0.1983, 0.7631], ["O", 0.7616, 0.59, 0.7599], ["Mg", 0.0296, 0.8331, 0.7084], ["O", 0.8872, 0.6432, 0.4873], ["O", 0.6601, 0.3842, 0.9224], ["Mg", 0.5031, 0.7326, 0.5026], ["Mg", 0.7602, 0.1409, 0.6832], ["O", 0.824, 0.5248, 0.6408], ["Mg", 0.0978, 0.4063, 0.7546], ["O", 0.4519, 0.8681, 0.8134], ["O", 0.711, 0.7289, 0.6688], ["Mg", 0.3198, 0.0321, 0.5928], ["O", 0.7462, 0.9166, 0.9357], ["Mg", 0.4564, 0.1914, 0.5229], ["O", 0.4412, 0.9823, 0.8899], ["Mg", 0.5553, 0.6829, 0.6852], ["O", 0.2553, 0.187, 0.5997], ["Mg", 0.3957, 0.7456, 0.6141], ["O", 0.9938, 0.798, 0.6263], ["Mg", 0.9358, 0.5918, 0.7636], ["Mg", 0.7282, 0.2271, 0.9321], ["Mg", 0.572, 0.5704, 0.7566], ["Mg", 0.6213, 0.8137, 0.8198], ["Mg", 0.2977, 0.6326, 0.7118], ["Mg", 0.0767, 0.5897, 0.6894], ["O", 0.144, 0.8509, 0.8372], ["Mg", 0.5915, 0.2359, 0.7852], ["O", 0.4652, 0.3306, 0.5569], ["Mg", 0.7635, 0.6026, 0.5254], ["Mg", 0.6128, 0.7973, 0.5791], ["O", 0.5663, 0.6407, 0.8121], ["O", 0.4929, 0.1969, 0.8528], ["O", 0.6135, 0.5259, 0.7005], ["O", 0.7724, 0.7148, 0.5752], ["Mg", 0.5349, 0.4775, 0.9431], ["Mg", 0.0864, 0.2072, 0.6025], ["Mg", 0.3675, 0.3791, 0.7385], ["O", 0.6882, 0.2077, 0.586], ["O", 0.8394, 0.4992, 0.8523], ["O", 0.8952, 0.4397, 0.9619], ["O", 0.2752, 0.7695, 0.9056], ["Mg", 0.797, 0.4798, 0.9105], ["O", 0.9548, 0.8285, 0.893], ["O", 0.2384, 0.4759, 0.5548], ["O", 0.283, 0.8169, 0.7544], ["Mg", 0.3746, 0.9621, 0.7696], ["O", 0.948, 0.676, 0.7113], ["Mg", 0.369, 0.8847, 0.9295], ["Mg", 0.9383, 0.3005, 0.6979], ["Mg", 0.5023, 0.9591, 0.5293], ["O", 0.556, 0.0775, 0.4886], ["Mg", 0.1493, 0.9104, 0.7814], ["Mg", 0.7955, 0.5104, 0.7033], ["Mg", 0.0737, 0.1225, 0.7008], ["Mg", 0.5923, 0.9577, 0.9151], ["O", 0.3951, 0.5519, 0.7574], ["O", 0.9948, 0.9145, 0.7588], ["O", 0.9487, 0.449, 0.7262], ["O", 0.5021, 0.5877, 0.9004], ["O", 0.7885, 0.0443, 0.6323], ["O", 0.2271, 0.5178, 0.9371], ["Mg", 0.7464, 0.3675, 0.6251], ["Mg", 0.1858, 0.1269, 0.9213], ["Mg", 0.8038, 0.8338, 0.528], ["O", 0.5876, 0.9013, 0.6253], ["Mg", 0.4243, 0.138, 0.9086], ["O", 0.7926, 0.1901, 0.5055], ["Mg", 0.1629, 0.8207, 0.6344], ["Mg", 0.2781, 0.8876, 0.6978], ["Mg", 0.9525, 0.4707, 0.6084], ["O", 0.6708, 0.7286, 0.4993], ["Mg", 0.2787, 0.5037, 0.8056], ["Mg", 0.2298, 0.3828, 0.9014], ["O", 0.4537, 0.8124, 0.554], ["O", 0.1039, 0.5145, 0.7993], ["O", 0.8735, 0.8857, 0.6859], ["Mg", 0.5054, 0.5182, 0.846], ["O", 0.2139, 0.9732, 0.5512], ["Mg", 0.8763, 0.7305, 0.6628], ["O", 0.5207, 0.8164, 0.9454], ["O", 0.4821, 0.1511, 0.653], ["O", 0.7605, 0.2233, 0.8737], ["O", 0.7924, 0.6444, 0.9239], ["O", 0.2884, 0.2299, 0.8951], ["O", 0.8243, 0.9192, 0.4744], ["O", 0.1101, 0.9672, 0.6772], ["O", 0.6983, 0.468, 0.548], ["Mg", 0.9293, 0.2039, 0.7766], ["O", 0.654, 0.97, 0.8565], ["O", 0.9931, 0.069, 0.5919], ["O", 0.0601, 0.3715, 0.8997], ["O", 0.8838, 0.1876, 0.9448], ["Mg", 0.1074, 0.7498, 0.9063], ["O", 0.3295, 0.9074, 0.6361], ["Mg", 0.278, 0.8172, 0.5445], ["O", 0.0379, 0.0726, 0.4995], ["Mg", 0.8811, 0.7776, 0.942], ["O", 0.309, 0.185, 0.4968], ["O", 0.0567, 0.6082, 0.8781], ["Mg", 0.3323, 0.224, 0.6531], ["O", 0.5588, 0.7521, 0.7386], ["O", 0.1013, 0.139, 0.9755], ["Mg", 0.6408, 0.0411, 0.594], ["O", 0.3459, 0.4484, 0.86], ["O", 0.7688, 0.3101, 0.681], ["O", 0.4194, 0.3849, 0.9707], ["Mg", 0.9769, 0.0468, 0.9482], ["O", 0.3398, 0.4191, 0.4639], ["O", 0.2974, 0.6617, 0.8298], ["Mg", 0.3287, 0.6092, 0.8922], ["O", 0.5219, 0.2992, 0.7356], ["Mg", 0.1851, 0.131, 0.5269], ["O", 0.933, 0.9027, 0.9808], ["O", 0.0899, 0.508, 0.6381], ["Mg", 0.0874, 0.4337, 0.5334], ["Mg", 0.7171, 0.0418, 0.4997], ["Mg", 0.0471, 0.6751, 0.5098], ["Mg", 0.3539, 0.2848, 0.8418], ["Mg", 0.5039, 0.0273, 0.8364], ["O", 0.2387, 0.7274, 0.5925], ["Mg", 0.5338, 0.2498, 0.6046], ["Mg", 0.9548, 0.965, 0.6403], ["Mg", 0.8999, 0.6724, 0.8656], ["O", 0.7581, 0.2044, 0.7897], ["O", 0.4635, 0.5732, 0.5042], ["Mg", 0.0447, 0.964, 0.5484], ["O", 0.9548, 0.2957, 0.8266], ["O", 0.9097, 0.3623, 0.4776], ["Mg", 0.0283, 0.9526, 0.8606], ["O", 0.7399, 0.8737, 0.7697], ["O", 0.0469, 0.0821, 0.8954], ["O", 0.884, 0.9839, 0.8348], ["O", 0.1085, 0.529, 0.4863], ["O", 0.6773, 0.016, 0.7053], ["O", 0.4264, 0.9725, 0.7127], ["Mg", 0.459, 0.504, 0.6396], ["O", 0.3306, 0.388, 0.6372], ["Mg", 0.5339, 0.4889, 0.5526], ["O", 0.0684, 0.2578, 0.6598], ["Mg", 0.1797, 0.3921, 0.6653], ["Mg", 0.413, 0.7182, 0.7841], ["O", 0.6778, 0.9405, 0.5459], ["O", 0.1727, 0.7364, 0.6871], ["O", 0.4049, 0.65, 0.6652], ["O", 0.9756, 0.8195, 0.536], ["O", 0.0731, 0.2418, 0.7466], ["Mg", 0.7973, 0.8941, 0.8758], ["O", 0.0128, 0.5727, 0.5636], ["O", 0.6154, 0.5983, 0.9763], ["O", 0.7517, 0.7486, 0.849], ["O", 0.3062, 0.2282, 0.7109], ["Mg", 0.7913, 0.3396, 0.8276], ["Mg", 0.73, 0.5969, 0.8194], ["O", 0.2891, 0.3339, 0.7893], ["Mg", 0.9634, 0.222, 0.5084], ["O", 0.5402, 0.622, 0.599], ["Mg", 0.7194, 0.9091, 0.6619], ["Mg", 0.3083, 0.343, 0.5781], ["Mg", 0.7312, 0.7408, 0.734], ["O", 0.517, 0.0758, 0.7768], ["O", 0.6181, 0.3973, 0.825], ["O", 0.5822, 0.3899, 0.6331], ["O", 0.9533, 0.6987, 0.8078], ["Mg", 0.8496, 0.1561, 0.5962], ["O", 0.4193, 0.865, 0.474], ["Mg", 0.8875, 0.8472, 0.7988], ["Mg", 0.7589, 0.0923, 0.8346], ["Mg", 0.9429, 0.7181, 0.5802], ["Mg", 0.2796, 0.5414, 0.5016], ["Mg", 0.6082, 0.2993, 0.8725]]}, "structure_after_r2scan": {"lattice_angstrom": [[11.81, 0.0, 0.0], [0.0, 11.81, 0.0], [0.0, 0.0, 33.15]], "sites_fractional": [["In", 0.9633, 0.9803, 0.4507], ["In", 0.2601, 0.2586, 0.4463], ["In", 0.9686, 0.4918, 0.4479], ["In", 0.2675, 0.7703, 0.4473], ["In", 0.486, 0.985, 0.4382], ["In", 0.7746, 0.2629, 0.4481], ["In", 0.4736, 0.4881, 0.4472], ["In", 0.7661, 0.7409, 0.4478], ["P", 0.1145, 0.3681, 0.403], ["P", 0.3701, 0.1244, 0.399], ["P", 0.1165, 0.8774, 0.4067], ["P", 0.3713, 0.6294, 0.4004], ["P", 0.624, 0.3744, 0.4079], ["P", 0.871, 0.1209, 0.4011], ["P", 0.6298, 0.8655, 0.401], ["P", 0.8736, 0.6216, 0.3964], ["In", 0.9997, 0.2469, 0.3566], ["In", 0.2431, 0.9977, 0.3566], ["In", 0.0029, 0.7505, 0.3561], ["In", 0.2424, 0.4938, 0.3589], ["In", 0.5012, 0.2492, 0.357], ["In", 0.7456, 0.9964, 0.3564], ["In", 0.5, 0.7493, 0.356], ["In", 0.7442, 0.496, 0.356], ["P", 0.125, 0.125, 0.3117], ["P", 0.375, 0.375, 0.3117], ["P", 0.125, 0.625, 0.3117], ["P", 0.375, 0.875, 0.3117], ["P", 0.625, 0.125, 0.3117], ["P", 0.875, 0.375, 0.3117], ["P", 0.625, 0.625, 0.3117], ["P", 0.875, 0.875, 0.3117], ["In", 0.0, 0.0, 0.2672], ["In", 0.25, 0.25, 0.2672], ["In", 0.0, 0.5, 0.2672], ["In", 0.25, 0.75, 0.2672], ["In", 0.5, 0.0, 0.2672], ["In", 0.75, 0.25, 0.2672], ["In", 0.5, 0.5, 0.2672], ["In", 0.75, 0.75, 0.2672], ["P", 0.125, 0.375, 0.2227], ["P", 0.375, 0.125, 0.2227], ["P", 0.125, 0.875, 0.2227], ["P", 0.375, 0.625, 0.2227], ["P", 0.625, 0.375, 0.2227], ["P", 0.875, 0.125, 0.2227], ["P", 0.625, 0.875, 0.2227], ["P", 0.875, 0.625, 0.2227], ["In", 0.0, 0.25, 0.1781], ["In", 0.25, 0.0, 0.1781], ["In", 0.0, 0.75, 0.1781], ["In", 0.25, 0.5, 0.1781], ["In", 0.5, 0.25, 0.1781], ["In", 0.75, 0.0, 0.1781], ["In", 0.5, 0.75, 0.1781], ["In", 0.75, 0.5, 0.1781], ["P", 0.125, 0.125, 0.1336], ["P", 0.375, 0.375, 0.1336], ["P", 0.125, 0.625, 0.1336], ["P", 0.375, 0.875, 0.1336], ["P", 0.625, 0.125, 0.1336], ["P", 0.875, 0.375, 0.1336], ["P", 0.625, 0.625, 0.1336], ["P", 0.875, 0.875, 0.1336], ["In", 0.9916, 0.0084, 0.089], ["In", 0.2451, 0.2567, 0.0882], ["In", 0.0038, 0.4968, 0.0876], ["In", 0.2592, 0.7426, 0.0905], ["In", 0.4992, 0.0015, 0.0888], ["In", 0.7492, 0.2494, 0.0876], ["In", 0.5076, 0.4935, 0.0856], ["In", 0.7489, 0.7512, 0.0909], ["P", 0.1219, 0.374, 0.038], ["P", 0.3823, 0.1376, 0.0452], ["P", 0.145, 0.891, 0.0526], ["P", 0.3751, 0.6219, 0.0411], ["P", 0.645, 0.38, 0.039], ["P", 0.8694, 0.1276, 0.0407], ["P", 0.6264, 0.873, 0.0443], ["P", 0.8821, 0.6371, 0.0472], ["In", 0.9751, 0.2711, 0.9884], ["In", 0.2258, 0.0415, 0.0067], ["In", 0.0267, 0.7649, 0.0126], ["In", 0.2795, 0.4726, 0.9959], ["In", 0.5114, 0.2489, 0.9974], ["In", 0.7708, 0.9663, 0.998], ["In", 0.5209, 0.7329, 0.0002], ["In", 0.7728, 0.5329, 0.9931], ["O", 0.2285, 0.0329, 0.7856], ["Mg", 0.1546, 0.5605, 0.5958], ["Mg", 0.0467, 0.5142, 0.9345], ["Mg", 0.6249, 0.6781, 0.9169], ["Mg", 0.4575, 0.9599, 0.6588], ["O", 0.8856, 0.112, 0.7181], ["O", 0.8595, 0.3065, 0.5917], ["O", 0.0327, 0.6809, 0.9589], ["Mg", 0.7332, 0.2951, 0.5473], ["O", 0.0742, 0.2543, 0.547], ["Mg", 0.2924, 0.8044, 0.8481], ["O", 0.185, 0.4635, 0.7165], ["O", 0.5659, 0.1499, 0.9463], ["Mg", 0.5714, 0.9146, 0.7465], ["Mg", 0.4438, 0.1249, 0.7201], ["Mg", 0.6849, 0.5964, 0.6205], ["Mg", 0.9589, 0.2159, 0.8857], ["Mg", 0.0066, 0.4347, 0.8494], ["O", 0.2791, 0.0005, 0.9507], ["O", 0.4552, 0.058, 0.5701], ["O", 0.2109, 0.7049, 0.5013], ["Mg", 0.0999, 0.6596, 0.826], ["Mg", 0.826, 0.9587, 0.7349], ["Mg", 0.5907, 0.3423, 0.6945], ["Mg", 0.2106, 0.1802, 0.7647], ["O", 0.7465, 0.5679, 0.7646], ["Mg", 0.0153, 0.8134, 0.7102], ["O", 0.8753, 0.626, 0.4878], ["O", 0.6566, 0.375, 0.9263], ["Mg", 0.4916, 0.7183, 0.5028], ["Mg", 0.7436, 0.1197, 0.6856], ["O", 0.808, 0.5062, 0.643], ["Mg", 0.0827, 0.3856, 0.7579], ["O", 0.439, 0.851, 0.8164], ["O", 0.695, 0.7076, 0.6698], ["Mg", 0.3054, 0.0112, 0.5946], ["O", 0.7407, 0.9105, 0.938], ["Mg", 0.4421, 0.1738, 0.5249], ["O", 0.4358, 0.9811, 0.8922], ["Mg", 0.5419, 0.6589, 0.6881], ["O", 0.2399, 0.1657, 0.601], ["Mg", 0.3812, 0.7258, 0.6162], ["O", 0.978, 0.7751, 0.6286], ["Mg", 0.9203, 0.5719, 0.7681], ["Mg", 0.723, 0.2154, 0.934], ["Mg", 0.5592, 0.5485, 0.7597], ["Mg", 0.6074, 0.7923, 0.8243], ["Mg", 0.2841, 0.6064, 0.7121], ["Mg", 0.0613, 0.5689, 0.6925], ["O", 0.1283, 0.8336, 0.8389], ["Mg", 0.5766, 0.2057, 0.787], ["O", 0.4494, 0.313, 0.559], ["Mg", 0.7477, 0.5839, 0.5244], ["Mg", 0.5969, 0.7784, 0.5802], ["O", 0.5493, 0.6289, 0.8131], ["O", 0.4926, 0.1936, 0.8503], ["O", 0.6027, 0.5045, 0.7042], ["O", 0.7553, 0.6937, 0.5753], ["Mg", 0.5311, 0.4728, 0.9456], ["Mg", 0.0716, 0.1855, 0.605], ["Mg", 0.3503, 0.3608, 0.74], ["O", 0.6697, 0.1827, 0.586], ["O", 0.8369, 0.4843, 0.8559], ["O", 0.9012, 0.4287, 0.9631], ["O", 0.2676, 0.7577, 0.9055], ["Mg", 0.7984, 0.4584, 0.913], ["O", 0.9411, 0.8109, 0.894], ["O", 0.2254, 0.4599, 0.5563], ["O", 0.2681, 0.804, 0.7579], ["Mg", 0.3609, 0.9461, 0.7723], ["O", 0.9327, 0.6554, 0.7149], ["Mg", 0.3627, 0.874, 0.9287], ["Mg", 0.9239, 0.2789, 0.7012], ["Mg", 0.488, 0.9418, 0.5299], ["O", 0.5442, 0.0642, 0.4904], ["Mg", 0.1379, 0.8971, 0.7835], ["Mg", 0.7808, 0.4863, 0.7073], ["Mg", 0.0553, 0.0986, 0.7025], ["Mg", 0.5858, 0.9491, 0.9173], ["O", 0.3814, 0.5328, 0.7586], ["O", 0.9851, 0.901, 0.7597], ["O", 0.9326, 0.4269, 0.73], ["O", 0.4912, 0.5768, 0.902], ["O", 0.7717, 0.0244, 0.6347], ["O", 0.2219, 0.5065, 0.9382], ["Mg", 0.7324, 0.351, 0.6296], ["Mg", 0.1845, 0.1105, 0.9212], ["Mg", 0.7888, 0.8161, 0.5289], ["O", 0.5715, 0.8805, 0.6269], ["Mg", 0.4278, 0.1363, 0.9081], ["O", 0.7808, 0.1773, 0.5058], ["Mg", 0.1474, 0.8004, 0.6366], ["Mg", 0.265, 0.8648, 0.7003], ["Mg", 0.9368, 0.4511, 0.6105], ["O", 0.659, 0.713, 0.498], ["Mg", 0.2638, 0.4893, 0.8067], ["Mg", 0.2261, 0.3692, 0.9038], ["O", 0.4398, 0.7939, 0.5545], ["O", 0.087, 0.5018, 0.8004], ["O", 0.8578, 0.8635, 0.688], ["Mg", 0.4885, 0.5103, 0.8481], ["O", 0.1991, 0.9539, 0.553], ["Mg", 0.8611, 0.7077, 0.6658], ["O", 0.5154, 0.8089, 0.9438], ["O", 0.4664, 0.13, 0.6546], ["O", 0.7518, 0.215, 0.8757], ["O", 0.7943, 0.6218, 0.933], ["O", 0.2867, 0.2169, 0.8962], ["O", 0.8138, 0.9067, 0.476], ["O", 0.0928, 0.9457, 0.678], ["O", 0.6772, 0.4455, 0.5405], ["Mg", 0.9163, 0.1817, 0.7791], ["O", 0.645, 0.9555, 0.8583], ["O", 0.9754, 0.0496, 0.5936], ["O", 0.0572, 0.3557, 0.9014], ["O", 0.8797, 0.1772, 0.9455], ["Mg", 0.0998, 0.7376, 0.9071], ["O", 0.3149, 0.8854, 0.6382], ["Mg", 0.2635, 0.7981, 0.5466], ["O", 0.0248, 0.0583, 0.5021], ["Mg", 0.8785, 0.7663, 0.9452], ["O", 0.294, 0.1714, 0.4985], ["O", 0.0478, 0.5943, 0.8803], ["Mg", 0.3169, 0.2041, 0.6545], ["O", 0.5454, 0.7348, 0.7399], ["O", 0.1005, 0.1356, 0.9757], ["Mg", 0.6235, 0.0198, 0.5957], ["O", 0.3359, 0.4338, 0.8606], ["O", 0.753, 0.2898, 0.6844], ["O", 0.4144, 0.3782, 0.9715], ["Mg", 0.9757, 0.0392, 0.9506], ["O", 0.3295, 0.4077, 0.464], ["O", 0.2834, 0.6445, 0.8306], ["Mg", 0.3179, 0.597, 0.8943], ["O", 0.5061, 0.2781, 0.739], ["Mg", 0.1723, 0.115, 0.5298], ["O", 0.9311, 0.896, 0.982], ["O", 0.0735, 0.4878, 0.6407], ["Mg", 0.074, 0.4184, 0.5349], ["Mg", 0.705, 0.0283, 0.5021], ["Mg", 0.0335, 0.6598, 0.5115], ["Mg", 0.3438, 0.2719, 0.8417], ["Mg", 0.4946, 0.0093, 0.8379], ["O", 0.2239, 0.7075, 0.5943], ["Mg", 0.5189, 0.2299, 0.6063], ["Mg", 0.9376, 0.9435, 0.642], ["Mg", 0.8876, 0.6551, 0.8683], ["O", 0.7446, 0.1897, 0.7929], ["O", 0.4481, 0.561, 0.5046], ["Mg", 0.0299, 0.9461, 0.55], ["O", 0.9477, 0.2794, 0.8281], ["O", 0.9082, 0.3454, 0.4769], ["Mg", 0.0163, 0.9374, 0.8631], ["O", 0.7288, 0.8504, 0.7742], ["O", 0.0427, 0.0666, 0.8969], ["O", 0.8729, 0.9695, 0.837], ["O", 0.0974, 0.5152, 0.4882], ["O", 0.6637, 0.9925, 0.7083], ["O", 0.4098, 0.9539, 0.7147], ["Mg", 0.4432, 0.4815, 0.6388], ["O", 0.3133, 0.3678, 0.6385], ["Mg", 0.5172, 0.4718, 0.5516], ["O", 0.0513, 0.2361, 0.6618], ["Mg", 0.1627, 0.3704, 0.6676], ["Mg", 0.4012, 0.7016, 0.7848], ["O", 0.663, 0.9219, 0.547], ["O", 0.1602, 0.7151, 0.6896], ["O", 0.3927, 0.6259, 0.6664], ["O", 0.9604, 0.8013, 0.5379], ["O", 0.0571, 0.2204, 0.748], ["Mg", 0.7854, 0.878, 0.8787], ["O", 0.9977, 0.5536, 0.5657], ["O", 0.6082, 0.5953, 0.9766], ["O", 0.7185, 0.7211, 0.8634], ["O", 0.2915, 0.2098, 0.7125], ["Mg", 0.7859, 0.3258, 0.8292], ["Mg", 0.7075, 0.5641, 0.8246], ["O", 0.2691, 0.3188, 0.7906], ["Mg", 0.9511, 0.2081, 0.5107], ["O", 0.5263, 0.5988, 0.5991], ["Mg", 0.7031, 0.8868, 0.6639], ["Mg", 0.2914, 0.3243, 0.5793], ["Mg", 0.718, 0.7183, 0.7383], ["O", 0.5034, 0.0531, 0.7786], ["O", 0.6211, 0.4082, 0.831], ["O", 0.5676, 0.3679, 0.6357], ["O", 0.9337, 0.6855, 0.8113], ["Mg", 0.8317, 0.1377, 0.5987], ["O", 0.4128, 0.8534, 0.4743], ["Mg", 0.8826, 0.8366, 0.7996], ["Mg", 0.7485, 0.0797, 0.8385], ["Mg", 0.9257, 0.6986, 0.5818], ["Mg", 0.2668, 0.527, 0.5028], ["Mg", 0.6038, 0.2981, 0.8742]]}, "definitions": "The barrier for holes is the channel's valence edge less the insulator's, and that for electrons is the insulator's conduction edge less the channel's. By our own rule, the glass's valence edge passes over one filled level for every 20 anions, which in oxides usually puts it 0.2 to 0.7 eV under the highest, and with nitrogen can put it further. Its conduction edge passes over up to as many empty levels that are spread over fewer than ten atoms.", "run_times": ["r²SCAN and HSE06 on the channel's crystal in our DFT code (8 atoms): 28 s on 16 vCPUs (AMD EPYC).", "melt, quench and vibrations of the glass with PET-MAD, 6 runs (132 atoms): 2,167 to 2,276 s each on 4 vCPUs (AMD EPYC).", "r²SCAN relaxation of the glass in our DFT code, 6 runs (132 atoms): 111 to 925 s each on 16 vCPUs (AMD EPYC, Intel Xeon).", "levels of the glass in our DFT code, once with HSE06 and twice with dielectric-dependent PBE0, 6 runs (132 atoms): 323 to 548 s each on 16 vCPUs (AMD EPYC).", "melt and quench of the insulator on the channel with PET-MAD, 10 runs (282 atoms): 941 to 1,641 s each on 16 vCPUs (AMD EPYC, Intel Xeon).", "r²SCAN relaxation of the stack in our DFT code, 10 runs (282 atoms): 175 to 472 s each on 16 vCPUs (AMD EPYC, Intel Xeon)."]}